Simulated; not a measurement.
{"formula": "Rb2LaReN4", "space_group": "I-4", "property": "relaxed structure and formation energy", "method": {"name": "r²SCAN", "program": "dft", "known_error": "On compounds other than oxides and halides in our tests, it missed measured formation enthalpies by 0.06 eV per atom and volumes by 1.6% on average. Its competing phases and elements may have used any of our builds. Put on one zero, their energies agreed within 0.13 meV per atom in nine of ten, but about one magnetic run in fifty ended in another state."}, "notes": ["A learned potential took the relaxation's first steps, and DFT finished it. No distortion of lower symmetry was looked for, except any that an order of spins or orbitals brings, so the crystal may be unstable against one.", "The values with spin–orbit coupling rest on a further run, with no atom moved. All the others leave it out.", "The hull is built from a list of measured and predicted phases of these elements, in the same method. Most of those were relaxed by a learned potential and then loosely by DFT, which in a few left the potential's cell as it was.", "In our tests the cohesive energies of 22 transition metals missed by 0.4 eV per atom on average, and a compound carries its elements' errors in proportion.", "A label such as Rb1 counts that element's sites, in the structure's order.", "The formation energy is relative to bcc Rb, double hcp La, hcp Re and N₂ molecules.", "Our list of phases has no other structure of this formula, so none was compared.", "The gap in r²SCAN is typically 20 to 30% too narrow, by our tests."], "values": {"formation_energy_eV_per_atom": -0.749, "energy_above_hull_meV_per_atom": 0, "cohesive_energy_eV_per_atom": 4.76, "band_gap_eV": 2.24, "gap_is_direct": false, "least_direct_gap_eV": 2.29, "density_g_per_cm3": 5.34, "volume_Å3_per_atom": 21.47, "magnetic_order": "none", "formation_energy_with_spin_orbit_eV_per_atom": -0.74, "band_gap_with_spin_orbit_eV": 2.22, "least_direct_gap_with_spin_orbit_eV": 2.24, "dimensions_of_bonding": 3, "is_polar": false, "nearest_neighbours_Å": {"Re–N": 1.82, "La–N": 2.36, "Rb–N": 2.9}, "neighbours": {"Rb1": "8 N (4 at 2.90 and 4 at 3.77 Å) [4 more N at 4.34 Å]", "Rb2": "8 N (4 at 3.20 and 4 at 3.58 Å)", "La": "4 N at 2.36 Å [LaN₄ tetrahedron, angles 103 to 124°]", "Re": "4 N at 1.82 Å [ReN₄ tetrahedron]", "N": "1 Re at 1.82 Å, 1 La at 2.36 Å and 4 Rb at 2.90 to 3.77 Å"}, "shortest_distances_of_other_pairs_Å": {"Rb–Rb": 3.82, "Rb–La": 3.82, "Rb–Re": 3.82, "La–Re": 3.82}, "lowest_mixture_of_other_formulas": [{"formula": "Rb3ReN3", "space_group": "P2_1/c", "share_of_atoms": 0.438, "formation_energy_eV_per_atom": -0.425, "structure_is_from": "Alexandria"}, {"formula": "La3ReN5", "space_group": "I4/mcm", "share_of_atoms": 0.375, "formation_energy_eV_per_atom": -1.282, "structure_is_from": "Alexandria"}, {"formula": "Rb2ReN3", "space_group": "Cmce", "share_of_atoms": 0.125, "formation_energy_eV_per_atom": -0.472, "structure_is_by_analogy": true}, {"formula": "RbN2", "space_group": "Cmcm", "share_of_atoms": 0.062, "formation_energy_eV_per_atom": -0.19, "structure_is_from": "Alexandria"}], "energy_above_that_mixture_meV_per_atom": -11}, "structure": {"cell": {"a": 6.351, "c": 8.517}, "sites": [["Rb", "2a", 0, 0, 0], ["Rb", "2c", 0, 0.5, 0.25], ["La", "2b", 0, 0, 0.5], ["Re", "2d", 0, 0.5, 0.75], ["N", "8g", 0.1294, 0.3007, 0.631]], "relaxed_in": "r²SCAN", "before_relaxation": {"source": "a calculated one from the Alexandria database", "space_group": "I-4", "cell": {"a": 6.307, "c": 8.995}, "sites": [["Rb", "2a", 0, 0, 0], ["Rb", "2c", 0, 0.5, 0.25], ["La", "2b", 0, 0, 0.5], ["Re", "2d", 0, 0.5, 0.75], ["N", "8g", 0.1269, 0.2945, 0.6352]]}}, "notes_on_the_results": {"notes": ["Through its 4 N, La shares corners with 4 Re. Through its 4 N, Re shares corners with 4 La. That count leaves out Rb.", "No moments survive from a start with parallel spins.", "The band gap is indirect, from a point near k = (0.2, 0.63, 0.03) to Γ. The least direct gap lies at Γ. Here k is in the reciprocal axes of the conventional cell."]}, "run_times": {"relaxation_and_ground_state": ["The learned potential PET-MAD, first guess at the structure, which DFT may not use (8 atoms): 12 s on 4 vCPUs (Intel Xeon).", "r²SCAN single point, 3 runs (8 atoms): from 5 s (45 k-points) to 12 s (6×6×6 k-mesh) on 4 vCPUs, summing to 29 s.", "r²SCAN relaxation (8 atoms, 4×4×4 k-mesh, 5 steps): 10 s on 4 vCPUs (AMD EPYC).", "r²SCAN single point with band energies, 3 runs (8 atoms, 4×4×4 k-mesh): from 7 s (bands at 18 k-points) to 12 s (bands at 76 k-points) on 4 vCPUs, summing to 29 s.", "r²SCAN+SOC single point with band energies (8 atoms, 45 k-points, bands at 10 k-points): 9 s on 4 vCPUs (AMD EPYC).", "Together these used 5.9 vCPU-minutes."]}}